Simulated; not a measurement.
{"formula": "Tl2SnIBrCl2", "space_group": "I4mm", "property": "refractive index and optical absorption", "method": {"name": "r²SCAN+rVV10 by independent particles, moved to HSE06's gap, without excitons, local fields, phonons or spin–orbit coupling", "program": "dft", "known_error": "In our tests on 54 crystals with direct gaps over 1.2 eV, it missed the refractive index measured below the gap by 3% on average, while Abbe numbers were about a quarter too high, and absorption near the edge was often only half the measured."}, "notes": ["Local fields would lower the index and the absorption most for light polarised perpendicular to its layers. In our tests on four layered semiconductors, that index less the one within the layers was 0.2 to 0.6 too high, so a large birefringence may be half the real one, and a small one many times too small or of the wrong sign. If p, d or f levels of Tl and I form a band edge, spin–orbit coupling mixes them, which can shrink the spread between polarisations.", "The onsets share the error of HSE06's gap. In our tests on ten halides of Tl or Pb, HSE06 without spin–orbit coupling missed the measured gap by 0.3 eV on average, either way.", "If this is a halide perovskite, its gap with the coupling is far too narrow: in our tests by 0.5 eV with germanium, and in static cubic cells by 1.1 to 2.1 with tin and 1.5 with lead.", "Coordinates of k are in the reciprocal axes of the conventional cell.", "The remaining notes are on the crystal's structure and ground state.", "Without spin–orbit coupling, the gap in r²SCAN+rVV10 of a halide of Tl or Pb is typically about 10% too narrow.", "With spin–orbit coupling a gap in r²SCAN+rVV10 is usually too narrow, so it needn't be nearer the real one than the gap without."], "caution": "Some of these results are doubtful; see the notes after them.", "values": {"refractive_index_at_long_wavelengths": 2.36, "electronic_permittivity": 5.59, "refractive_index_at_589_nm": 2.57, "refractive_index_at_589_nm_by_polarisation": {"across c": 2.49, "along c": 2.76}, "birefringence_at_long_wavelengths": 0.132, "birefringence_at_589_nm": 0.269, "abbe_number": null, "onset_of_direct_absorption_at_1_per_μm_eV": 1.84, "onset_above_band_gap_eV": 0.0, "onset_of_direct_absorption_at_10_per_μm_eV": 2.8, "direct_absorption_at_589_nm_per_μm": 7.6, "efficiency_of_an_ideal_solar_cell_0.5_μm_thick_by_direct_absorption_percent": 26.3}, "structure": {"cell": {"a": 5.416, "c": 17.062}, "sites": [["Tl", "2a", 0, 0, 0], ["Tl", "2a", 0, 0, 0.2687], ["Sn", "2a", 0, 0, 0.62], ["I", "2a", 0, 0, 0.806], ["Br", "2a", 0, 0, 0.4509], ["Cl", "4b", 0, 0.5, 0.1214]], "relaxed_in": "r²SCAN+rVV10", "starting_structure": "a calculated one from the Open Quantum Materials Database"}, "ground_state": {"method": "r²SCAN+rVV10", "program": "dft", "energy_above_hull_meV_per_atom": 69, "magnetic_order": "none"}, "notes_on_the_results": {"notes": ["Every transition is moved up by 0.33 eV, which makes the least direct gap 1.84 eV, as in HSE06. That is also its band gap.", "The transition across r²SCAN+rVV10's least direct gap, at the zone-boundary point k = (0.5, 0.5, 0), is allowed: its Kane energy 2|p|²/m is 6.49 eV, as a mean over polarisations (9.7 across c and 0.00 along c). That is summed over the 2 transitions within about 0.03 eV of the lowest.", "Some polarisation reaches 1 per μm at 1.84 eV, and at 2.33 eV all of them do, a spread of 0.49 eV. By axis, it is first reached at 1.84 eV across c and 2.33 eV along c.", "Up to 9 eV, the mean ε₂, smoothed by 0.1 eV, has peaks of 5.8 at 4.0 eV and 7.6 at 5.2 eV.", "Light of 589 nm lies above the direct gap, so the index there is the real part of a complex one, which we haven't tested and which can change fast with the wavelength. The mean index doesn't rise from 656 nm to 486, where it is 2.86 and 2.58, so it has no Abbe number.", "Sunlight (AM1.5G) offers 18.7 mA/cm² above the band gap of 1.84 eV, of which a film 500 nm thick on a mirror, with no reflection at its front, absorbs 18.6. With only the radiative loss of a perfect absorber with that gap, a film's efficiency would be 26.3%.", "Spin–orbit coupling, which is left out, narrows the least direct gap by 0.23 eV, and may move the onsets by as much. The absorption at 589 nm could then be much stronger."]}, "run_times": {"this_property": ["HSE06 single point with band energies (7 atoms, 75 k-points, bands at 5 k-points): 24 s on 16 vCPUs (Intel Xeon).", "r²SCAN+rVV10 single point with independent-particle optics (7 atoms, 75 k-points, 82 bands, k·p interpolation between the k-points): 52 s on 4 vCPUs (Intel Xeon).", "r²SCAN+rVV10 single point with independent-particle optics (7 atoms, 75 k-points, 1 k-point for the optics, 15 empty bands): 33 s on 4 vCPUs (Intel Xeon).", "Together these used 12 vCPU-minutes."]}}